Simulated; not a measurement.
{"film": "amorphous In–Ga oxide (In:Ga = 2:1)", "defect": "one added H", "method": "Plane-wave PAW DFT in VASP 6.6.1, with the potentials In_d, Ga_d_GW, Zn, O and H, at 450 eV, in a periodic amorphous cell of about 72 metal atoms, made self-consistent at the one k-point (¼, ¼, ¼). Each run begins with a rough one in PBEsol, which in a charged cell gives a BRMIX warning, as it starts from neutral atoms. Every run is a single point at a structure that r²SCAN relaxed in our DFT code, in a cell that a learned potential had quenched. A defect's structure is a minimum from a search about one site. It needn't be the lowest there, nor its charge the stable one. The cell has one defect for about 100 O, and a uniform background cancels any charge. Its O are matched to the perfect film's by the least movement, which also names any vacant site, and a distance from the defect is from the nearest of that site and its H. r²SCAN and LAK are meta-GGAs, and HSE06 is a screened hybrid. A shift is a core electron's binding energy, as XPS sees it, less its element's mean in the perfect cell. An initial-state shift has no hole, and is that of the depth of r²SCAN's 1s level, for the metals too. A shift with the hole comes from the cost in total energy of taking an electron from one atom's O 1s, In 3d, Ga 2p or Zn 2p shell and out of the cell, while the valence electrons relax, without spin, and the atoms and the other core electrons are held. That cost less the 1s level's depth is set against its mean over eight O, or two atoms of that metal, drawn at random from the perfect cell, and the difference is added to the initial-state shift. A defect's cell is aligned with the perfect one on the levels of the half of the atoms that lie furthest from the defect. The atoms described are any hydroxyl's O, the nearest metal to any H on metal and, where electrons are trapped, the nearby metal or pair of metals whose spheres gain most s electrons in r²SCAN. Beside an H, those must also match the metals that hold the electrons in our DFT code. If that leaves no O or no metal, the most changed one is added, which is that within 4 Å whose 1s level the defect moves most, up or down. In, Ga and Zn count as bonded to O within 2.65, 2.35 and 2.5 Å, and to H within 2.45, 2.2 and 2.25, and H to O within 1.3.", "film's_making": "The film is modelled by 8 cubic, periodic and stoichiometric cells of 180 atoms, with no surface and no hydrogen of their own. A learned potential cooled each from a melt, at 10 K/ps from 1,900 to 700 K, at no pressure. r²SCAN relaxed the cells to zero pressure, though a cube keeps a shear stress of about 1 GPa, and aged them: it put a vacancy (neutral, and +2) or a proton at each O, or a hydride beside each metal atom, relaxed, undid that and relaxed again, and kept any form that was over 0.04 eV lower with no O–O or metal–metal bond. A wider search can still find lower ones. A sputtered or ALD film isn't made so, and its structure may differ.", "known_errors": "An initial-state shift can have the wrong sign beside a defect: in our first 450 or so defects, r²SCAN's hole added 0.4 to 1.0 eV at a hydroxyl, and took 0.3 to 1.0 eV from a metal with trapped electrons, 0.2 ± 0.1 from a hydride's metal and 0.1 ± 0.2 from an O beside a vacancy. Beside a charged defect that was alone, with no free carriers, the shifts would be roughly 0.2 eV higher for each positive charge and lower for each negative one, which can be 100% of them, and that isn't added. The few drawn atoms leave the zero of the shifts with a hole unsure by about 0.04 eV, or 8% of a shift of 0.5 eV. In five defects' cells, a cutoff of 600 eV or four k-points moved r²SCAN's shifts by at most 0.01 eV, or 2% of their mean size. Between gases, such shifts were within about 5% of those of PySCF with all electrons, though each metal had only two or three gases. No larger cell was tried, and no second code has repeated a film.", "lab_check": "Against hydroxyls' measured O 1s shifts in eight crystalline hydroxides and oxyhydroxides, r²SCAN's were 14% (0.16 eV) off on average, mostly too small, which passes our bar of 25%. LAK's and HSE06's were 12% off. In amorphous InGaZnO₄, ZnGa₂O₄ and ZnAl₂O₄, seven separations of O 1s from a metal's line, less the same in that metal's own oxide, were 92% (0.23 eV) off in r²SCAN, which misses that bar, though the sources themselves scatter by 0.1 to 0.3 eV. The shifts of metal–metal bonds in GaSe and InSe had the right sign and were 33% too small, but are too few for a test. No shift at a vacancy or a hydride was checked.", "series": "XPS shifts: added H atoms in amorphous In–Ga oxide (In:Ga = 2:1)", "cell": {"name": "cell 8, site 146", "atoms_with_no_defect": "In48 Ga24 O108", "side_Å": 13.11, "film's_density_g/cm³": 6.44}, "charge": "−1", "hydrogen_is": "H on metal", "atoms_within_4_Å_of_the_defect_or_described_below,_by_their_numbers_in_this_cell,_xyz_in_Å": "H 180: 0.00 0.00 0.00; In 36: 0.42 1.29 -1.16; In 41: -1.51 -0.17 1.18; O 84: -2.18 -1.01 -0.64; O 149: 2.26 -1.08 -0.05; O 146: 0.93 0.04 2.34; O 173: -0.60 -2.09 1.53; O 164: -1.24 2.41 -0.41; In 5: 1.09 -2.67 0.26; O 97: 1.94 2.20 0.03; In 30: 2.71 0.57 1.18; O 126: -1.37 1.76 2.18; O 131: 1.75 0.27 -2.58; O 152: -0.97 1.23 -2.86; O 143: 0.22 -3.06 -1.64; Ga 59: 3.24 -0.72 -1.65; In 0: -1.86 -2.82 -1.69; Ga 54: -0.97 3.51 1.02; In 9: 0.53 -1.80 3.36; In 37: 0.47 1.66 3.52; In 35: 0.96 -1.80 -3.40; In 33: -2.79 2.25 -1.75", "about_this_form": ["This form came from a search for H on metal, which usually isn't the lowest at this charge: in r²SCAN a hydroxyl beside a metal–metal bond is often lower."], "atoms": [{"line": "O 1s of atom 149", "is": "the most changed O within 4 Å", "neighbours_(and_how_many_O_each_metal_has)": "Ga at 1.91 Å (5 O), In at 2.00 Å (5 O), In at 2.11 Å (6 O)", "from_the_defect_Å": 2.51, "in_the_perfect_film": "In at 2.13 Å (5 O), Ga at 2.13 Å (5 O), In at 2.18 Å (6 O), In at 2.19 Å (6 O)", "moved_from_there_Å": 0.93, "initial-state_shift_in_r²SCAN_eV": -0.79, "of_which_the_change_from_the_perfect_film_eV": -0.76, "shift_with_the_hole_eV": {"r²SCAN": -0.75, "LAK": -0.79, "HSE06": -0.77}}, {"line": "In 3d of atom 36", "is": "the nearest metal to an H on metal", "neighbours": "O at 2.14, 2.14, 2.19, 2.20 and 2.39 Å; H at 1.78 Å; nearest metal In at 2.97 Å", "from_the_defect_Å": 1.78, "in_the_perfect_film": "O at 2.13, 2.13, 2.16, 2.19, 2.25 and 2.43 Å; nearest metal In at 2.98 Å", "moved_from_there_Å": 0.18, "initial-state_shift_in_r²SCAN_eV": -0.21, "of_which_the_change_from_the_perfect_film_eV": -0.5, "shift_with_the_hole_eV": {"r²SCAN": -0.34, "LAK": -0.37, "HSE06": -0.4}}], "other_atoms_within_4_Å": {"columns": "the atom (and its neighbours), its distance from the defect in Å, its initial-state shift in r²SCAN, and the change in that from the perfect film, in eV", "rows": ["In 41 (4 O and 1 H, was 6 O) 1.93 0.44 -0.18", "O 84 (In3) 2.48 -0.66 -0.24", "O 146 (In3, was In4) 2.52 -0.73 -0.35", "O 173 (In4) 2.65 -0.23 0.04", "O 164 (In2Ga, was In3Ga) 2.74 -0.49 -0.74", "In 5 (5 O) 2.89 -0.08 -0.37", "O 97 (In4) 2.93 -0.10 0.01", "In 30 (6 O) 3.02 -0.68 -0.17", "O 126 (In3Ga) 3.12 0.51 0.12", "O 131 (In3Ga, was In4Ga) 3.13 -0.23 -0.31", "O 152 (In4) 3.26 -0.03 -0.15", "O 143 (In4) 3.48 0.01 0.00", "Ga 59 (5 O) 3.71 -0.60 -0.48", "In 0 (6 O) 3.78 -0.35 -0.07", "Ga 54 (5 O) 3.78 0.10 -0.16", "In 9 (6 O) 3.85 -0.24 -0.20", "In 37 (7 O) 3.92 0.24 0.02", "In 35 (6 O) 3.97 -0.09 -0.45", "In 33 (6 O) 3.99 -0.10 -0.34"]}, "initial-state_shifts_in_r²SCAN_of_the_cell's_108_O": {"mean_change_from_the_perfect_film_of_the_10_within_4_Å_eV": -0.24, "greatest_eV": {"here": 0.82, "at_the_same_sites_in_the_perfect_film": 0.8}, "number_over_+0.8_eV": {"here": 1, "at_the_same_sites_in_the_perfect_film": 1}}, "rough_addition_to_the_shifts_beside_the_defect_if_it_were_alone,_with_no_background_or_free_carriers,_as_a_point_charge_in_the_film's_calculated_static_permittivity_eV": -0.17, "mean_seconds_for_one_hole_on_16_vCPUs,_with_the_last_two_starting_from_r²SCAN's_orbitals": {"the start in PBEsol": 251, "r²SCAN": 398, "LAK": 572, "HSE06": 2432}, "run_times": ["r²SCAN ground state, with core levels and field gradients, in VASP, 2 runs (180 to 181 atoms): 640 to 670 s each on 16 vCPUs (AMD EPYC, Intel Xeon).", "single points with a core hole in r²SCAN, then LAK, then HSE06, in VASP, 2 runs (181 atoms): 3,443 to 3,868 s each on 16 vCPUs (Intel Xeon).", "LAK ground state, with core levels and field gradients, in VASP (181 atoms): 972 s on 16 vCPUs (Intel Xeon).", "HSE06 ground state, with core levels and field gradients, in VASP (181 atoms): 3,727 s on 16 vCPUs (Intel Xeon)."]}